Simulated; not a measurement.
{"formula": "LaMgPd", "space_group": "Pnma", "property": "orbital make-up of the electronic states", "method": {"name": "r²SCAN, with Löwdin's projections of the states", "program": "our DFT code", "known_error": "In our tests on 61 crystals, our DFT code and VASP agreed within 0.05 eV on a centre and 1 point on a share nine times in ten, but another choice of orbitals often changes a share by 10 to 60% of itself, and typically moves a centre by 0.1 eV, or by 0.3 for an early metal's d and 0.7 for a metal's p."}, "notes": ["Our DFT code projects the states on free atoms' orbitals, made orthogonal by Löwdin's method, and our own script averages over energy, so counts and shares are approximate.", "A shell's centre is the mean energy of the middle 80% of its filled states, over all its element's atoms, and its marks are the means around their 10% and 90% points. Its count includes its share of the bonds, so a formally empty shell has one too.", "Energies are from the Fermi level, and states are counted down to −12 eV, or −17 for La 5d. A shell may have gaps between its marks, so its centre is a mean and needn't be a level. Weight in a distant band can pull a mark far out, and the centre too.", "Densities of states are of both spins, and are converged to about 5%, except beside narrow peaks and in dips. Those at the Fermi level are averaged over about 0.1 eV, so beside a steep edge they take in its tail.", "The rest of the states lies in shells that aren't named, such as most elements' outer s, or in no orbital, as between the atoms. Most metals' empty p shells aren't projected on, so their neighbours' counts and shares take in part of that weight.", "The d shell of La is wide enough to take in part of the neighbours' states, so its weight in the filled states and at the Fermi level can be too high.", "The f shell of La is empty in the free atom, so its count is mixed in from other states, and its weight in the filled states and at the Fermi level depends much on the projection."], "values": {"filled_shells": {"La 5d": {"electrons_per_atom": 2.4, "centre_eV": -1.94, "lower_mark_eV": -4.0, "upper_mark_eV": -0.2}, "La 4f": {"electrons_per_atom": 0.2, "centre_eV": -1.74, "lower_mark_eV": -3.6, "upper_mark_eV": -0.1}, "Pd 4d": {"electrons_per_atom": 9.4, "centre_eV": -3.34, "lower_mark_eV": -3.9, "upper_mark_eV": -2.8}}, "states_at_the_fermi_level_per_eV_per_atom": 0.7, "mean_states_per_eV_per_atom_in_ranges_from_the_fermi_level": {"−1.5 to 0 eV": 0.48, "−0.3 to 0 eV": 0.77, "0 to 0.3 eV": 0.64, "0 to 1.5 eV": 0.88}, "shares_at_the_fermi_level_percent": {"La 5d": 56, "Pd 4d": 6, "La 4f": 6, "the rest": 33}, "states_at_the_fermi_level_per_eV_per_atom_of_its_element": {"La 5d": 1.18, "La 4f": 0.12, "Pd 4d": 0.12}}, "structure": {"cell": {"a": 7.42, "b": 4.406, "c": 8.776}, "sites": [["La", "4c", 0.0464, 0.25, 0.1813], ["Mg", "4c", 0.129, 0.25, 0.5594], ["Pd", "4c", 0.2526, 0.25, 0.8812]], "relaxed_in": "r²SCAN", "starting_structure": "a calculated one from the Alexandria database"}, "ground_state": {"method": "r²SCAN", "program": "our DFT code", "energy_above_hull_meV_per_atom": 12, "magnetic_order": "none"}, "notes_on_the_results": {"notes": ["Within 1.5 eV of the Fermi level the density of states, per eV and atom and averaged over about 0.1 eV, is highest (1.29) at the upper end of that range. Within 1.5 eV of the Fermi level it is lowest (0.32) at −1.15 eV.", "The remaining notes are on the crystal's structure and ground state.", "The crystal lies 12 meV per atom above another structure of this formula, one from the Materials Project in space group P-62m."]}, "run_times": {"this_property": ["Our DFT code, r²SCAN single point with density of states (12 atoms, 160 k-points, 1,080-point k-mesh for the density of states): 34 s on 16 vCPUs (AMD EPYC)."]}}